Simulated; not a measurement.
{"step": "SiH4* + F* → SiH3* + HF*", "covered_by": "F*, 21 in the cell, or 16.9 a nm²", "face": "tetragonal MoSi₂(112)", "about": "Part of a network of reactions for the thermal atomic layer deposition of MoSi2 on itself. The slab was cut from the crystal at rev-vdW-DF2's lattice (a = 3.215, c = 7.867 Å), and is 8.3 Å thick, with its lowest 57% of atoms held and Si outermost. In rev-vdW-DF2 it had the lowest surface energy of 19 endings of 9 low-index faces that aren't polar, each in its smallest cell, at chemical potentials midway between those of the film's equilibria with its two neighbouring solids. In rev-vdW-DF2's tests of this slab with Cl, CO and an adatom, a finer k-mesh than the energies' moved an energy of adsorption by up to 0.02 eV (1.8%), a wider cell (where the site was the same) by 0.03 eV (2.3%), and more held layers by 0.09 eV (7.4%), where the percentages are of those energies' mean size. Its outer atoms shift off their symmetric places, in patterns that lie within 0.02 eV a cell of one another. The film is taken to be this form of the crystal, though it may grow in another, or be amorphous.", "method": "Plane-wave PAW DFT in our DFT code. rev-vdW-DF2 made the structures and vibrations, from starts that learned potentials proposed, and r²SCAN+rVV10, optB88-vdW and RPBE are single points on those structures. optB88-vdW is close kin to rev-vdW-DF2, so their agreement shows little. RPBE has no dispersion, so it binds large fragments too weakly, to the slab and to each other. A star marks what is adsorbed. Energies are electronic, with no zero-point energy unless they say so. PET-MAD ran with D3 dispersion. The slab is Mo24Si60, with its lowest 48 atoms held, in a cell of 1.24 nm² by 27.5 Å, with a dipole correction. Its k-mesh is 2×2 shifted for structures and 3×3 for energies, which are extrapolated from a Gaussian smearing of 0.2 eV. Each energy had a search for lower electronic states. rev-vdW-DF2's also tested for a magnet, and the other methods have spin only where it found one. In a bond or a structure the slab's atoms are marked (s) and the layer's (l), and z is from the slab's highest atom under the layer alone. Atoms count as bonded within 1.22 times the sum of their covalent radii plus 0.1 Å, and hollows of different stacking aren't told apart. Wavenumbers are with the slab held still, so by the reduced mass the stretch of a bond to one of its atoms is too low, by up to about half where that atom is much the lighter. The layer is held still too, so the stretch of a heavy atom's bond to one of its light atoms can be several times too low. The layer's copies are spectators, and whatever the equation names is added to them. Every structure has that same count, which stay whole on the slab but are arranged anew, and its energy is taken against the layer alone, as its own search arranged it, which needn't be the lowest way. What is added can squeeze the spectators into the rest of a small cell, which can cost more than on a wide face at this coverage. Only a metal atom that is added, bare or in a complex, may bond to spectators, and not if one of its ligands is their like. Any other bond to one counts as another species, and so as another step. Whether such a layer would form, or last at a process's temperature, isn't tested here. Each reactant and product is at its lowest found, in a cell of its own with the whole layer. But SiH4* was sought by landing the free molecule, so a lower form may lie behind a barrier. A path may pass through such a form, and the values still count from the given one.", "the_layer_alone_in_rev-vdW-DF2": {"copies_by_their_bonds": {"F to 1 Si": 11, "F to 2 Si": 6, "F to 1 Mo and 1 Si": 4}, "it_rebuilds_the_face": "It moves atoms of the slab by up to about 1.4 Å."}, "search": "The learned potential PET-MAD began 18 scans and 40 guesses with the bonds half made, tried tops in 80 further arrangements of the spectators, and refined the lowest. DFT tried 2 of its lowest paths, and a lower one may exist. Moves between sites, of the spectators too, are taken to be faster than the step.", "known_errors": ["Against 15 barriers of small molecules on Ru, Rh, Ir and NiAl, derived from measurements (three are those of functionals that match molecular beams, one of them RPBE), the mean absolute error was 0.41 eV (46% of the mean size) in rev-vdW-DF2, 0.50 (55%) in r²SCAN+rVV10, 0.35 (39%) in optB88-vdW and 0.16 (18%) in RPBE. On average rev-vdW-DF2 put the 7 from the gas 0.56 eV (77%) too low, the 5 splittings on the surface 0.29 eV (31%) too low and the 3 recombinations 0.28 eV (22%) too high. In rev-vdW-DF2, 29 differences between them of over 0.2 eV (0.87 on average) were 58% off, and 86% had the right sign. So rev-vdW-DF2 missed our pass mark (0.2 eV and 25%, with differences under 50% off and 85% right in sign). RPBE met it. Trends between faces are barely tested. No measured case had a halogen, a precursor or a large ligand, or was on Mo or a silicide.", "That check is of clean faces. Among spectators only two values were checked, water's binding among O on Ru and CO's barrier to burning among O on Rh (with 0.44 of a layer, against the measured 0.5), and the mean absolute error was 0.18 eV (20% of the mean size) in rev-vdW-DF2, 0.33 (37%) in r²SCAN+rVV10, 0.18 (21%) in optB88-vdW and 0.27 (30%) in RPBE. These are too few for a pass.", "A lower arrangement may exist. A fragment that is no step's reactant has seldom had such a start.", "Of 161 random states and tops on covered faces, a search twice as long from another seed found one lower by over 0.1 eV for 29 (18%), by 1.12 eV at most, and only a higher one for 25. It found one for 1 of the 2 that had none.", "In 14 random cases with no spin in the narrower cells, VASP's r²SCAN+rVV10 gave the saddles' heights over their two ends within 0.008 eV of this program's on average (1.0% of their mean size), and 0.04 eV at worst."], "outcome": "The top is a saddle that was converged on DFT's forces, with a negative curvature along its mode. DFT relaxations from its two sides gave the structures before and after it. Those could stop at 0.05 eV/Å, so either may be a shelf and no true minimum.", "top_above_the_reactants_eV": {"covered": {"rev-vdW-DF2": 2.63, "r²SCAN+rVV10": 2.86, "optB88-vdW": 2.7, "RPBE": 2.64, "range": "0.23 eV, 8% of their mean size (0.23 eV without RPBE)"}, "clean": {"rev-vdW-DF2": 1.93, "r²SCAN+rVV10": 2.02, "optB88-vdW": 2.05, "RPBE": 2.05}}, "top_above_the_products_eV": {"covered": {"rev-vdW-DF2": 1.58, "r²SCAN+rVV10": 1.8, "optB88-vdW": 1.57, "RPBE": 1.43, "range": "0.37 eV, 23% of their mean size (0.23 eV without RPBE)"}, "clean": {"rev-vdW-DF2": 1.02, "r²SCAN+rVV10": 1.07, "optB88-vdW": 1.06, "RPBE": 1.22}}, "reaction_energy_eV": {"covered": {"rev-vdW-DF2": 1.05, "r²SCAN+rVV10": 1.07, "optB88-vdW": 1.13, "RPBE": 1.2, "range": "0.15 eV, 13% of their mean size (0.08 eV without RPBE)", "signs": "agree"}, "clean": {"rev-vdW-DF2": 0.9, "r²SCAN+rVV10": 0.94, "optB88-vdW": 0.99, "RPBE": 0.83}}, "rates": {"about": "By transition-state theory, at kT/h over the highest in free energy of the top and the two sides, with no tunnelling, diffusion or count of equivalent paths. Where two fragments meet, a constant is per site, and is to be multiplied by both coverages. The adsorbate's atoms vibrate harmonically on a rigid slab, with imaginary modes and those under 50 cm⁻¹ raised to that, which understates the entropy of what is loosely bound. They leave out the layer's own vibrations and the entropy of its arrangements.", "°C": [200, 300, 400], "forward": {"rev-vdW-DF2_zero_point_change_to_the_top_eV": -0.14, "rev-vdW-DF2_prefactor_over_the_top_at_300_°C_per_s": "2.3e+12", "log10_rate_constant_per_s": {"rev-vdW-DF2": [-14.3, -9.6, -6.3], "r²SCAN+rVV10": [-16.8, -11.6, -8.0], "optB88-vdW": [-15.1, -10.2, -6.8], "RPBE": [-14.4, -9.6, -6.3], "range": [2.5, 2.0, 1.7], "range_without_RPBE": [2.5, 2.0, 1.7]}}, "backward": {"rev-vdW-DF2_zero_point_change_to_the_top_eV": -0.19, "rev-vdW-DF2_prefactor_over_the_top_at_300_°C_per_s": "5.6e+12", "log10_rate_constant_per_s": {"rev-vdW-DF2": [-2.1, 0.5, 2.3], "r²SCAN+rVV10": [-4.4, -1.4, 0.7], "optB88-vdW": [-2.0, 0.6, 2.4], "RPBE": [-0.6, 1.8, 3.4], "range": [3.8, 3.2, 2.7], "range_without_RPBE": [2.4, 2.0, 1.7]}}}, "in_rev-vdW-DF2": {"apart": {"SiH4*": "it lies clear of the slab", "F*": "F to 1 Si", "HF*": "it lies clear of the slab", "SiH3*": "Si to 1 Si"}, "along_the_path": {"before": {"eV_against_the_top_on_the_structures_mesh": -2.32, "parting_Si1–H3_Å": 1.49, "forming_H3–F6_Å": 3.06, "bonded": "F to 1 Si"}, "top": {"eV_against_the_top_on_the_structures_mesh": 0.0, "parting_Si1–H3_Å": 2.0, "forming_H3–F6_Å": 1.07, "bonded": "F to 1 Si"}, "after": {"eV_against_the_top_on_the_structures_mesh": -0.69, "parting_Si1–H3_Å": 2.49, "forming_H3–F6_Å": 0.95, "bonded": "it lies clear of the slab"}}, "at_the_top": {"bonds_to_the_slab_Å": {"F6–Si(s)": [2.14]}, "own_bonds_Å": {"Si1–H2": 1.49, "Si1–H4": 1.49, "Si1–H5": 1.49, "H3–F6": 1.07}, "bader_charge_e": -0.06, "bader_charges_e": {"Si1": 2.07, "H2": -0.62, "H3": 0.44, "H4": -0.62, "H5": -0.62, "F6": -0.7}, "work_function_eV": {"the_layer_alone": 6.46, "with_it": 5.94}, "moment_of_the_cell_μB": 0.84, "wavenumbers_cm-1": "388i 47 49 127 163 169 239 258 276 558 691 740 900 902 1084 2151 2198 2202", "to_the_nearest_spectators_Å": ["F6–F(l) 2.65", "F6–F(l) 2.66", "F6–F(l) 2.68"], "structure_Å": "Si1 0.00 0.00 3.04; H2 0.84 1.00 3.74; H3 -0.83 0.99 1.51; H4 -1.17 -0.46 3.84; H5 0.78 -1.12 2.45; F6 -1.36 1.51 0.75; Si(s) -0.97 1.92 -1.32; F(l) 0.36 3.45 0.19; F(l) -0.81 -0.90 -0.22; F(l) -3.85 1.97 -0.13"}}, "notes": ["The two faces' tops are bound in unlike ways, so their difference includes a change of path."], "doubts": ["Some of these results are doubtful; see the notes after them."], "notes_on_the_results": {"doubts": ["SiH4*, with the layer, moves an atom of the slab by about 1.37 Å, so it doesn't simply lie on the face as that was cut.", "F*, with the layer, moves an atom of the slab by about 1.46 Å, so it doesn't simply lie on the face as that was cut.", "HF*, with the layer, moves an atom of the slab by about 1.36 Å, so it doesn't simply lie on the face as that was cut.", "SiH3*, with the layer, moves an atom of the slab by about 1.49 Å, so it doesn't simply lie on the face as that was cut.", "The top, with the layer, moves an atom of the slab by about 1.94 Å, so it doesn't simply lie on the face as that was cut.", "Past the top one product has yet to bond to the surface. DFT didn't follow the rest of the way, so the barrier may be too low."]}, "run_times": ["a search for a fragment's layers with the learned potential PET-MAD (113 atoms): 2,383 s on 16 vCPUs (AMD EPYC).", "anneals by molecular dynamics, and relaxations with a learned potential, and not DFT (105 atoms): 128 s on one shared H100.", "relaxations with a learned potential, and not DFT (105 atoms): 2 s on one shared H100.", "rev-vdW-DF2 relaxation of a slab in our DFT code, 5 runs (105 atoms): 60 to 307 s each on 16 vCPUs (AMD EPYC, Intel Xeon).", "rev-vdW-DF2 single point on a slab in our DFT code, with a search for lower electronic states, 6 runs (105 to 111 atoms): 47 to 488 s each on 16 vCPUs (AMD EPYC, Intel Xeon).", "a search for a fragment's poses with the learned potential PET-MAD (89 atoms): 135 s on 16 vCPUs (AMD EPYC).", "a search for a step's saddles with the learned potential PET-MAD, 2 runs (90 to 111 atoms): 2,429 to 2,657 s each on 16 vCPUs (AMD EPYC).", "a search for a fragment's poses among spectators with the learned potential PET-MAD (110 atoms): 1,388 s on 16 vCPUs (Intel Xeon).", "rev-vdW-DF2 search for a saddle and its ends in our DFT code, with the learned potential PET-MAD choosing the steps, 2 runs (111 atoms): 1,622 to 3,726 s each on 16 vCPUs (AMD EPYC, Intel Xeon).", "r²SCAN+rVV10 single point on a slab in our DFT code, with a search for lower electronic states, 2 runs (105 atoms): 158 to 326 s each on 16 vCPUs (AMD EPYC, Intel Xeon).", "optB88-vdW single point on a slab in our DFT code, with a search for lower electronic states, 2 runs (105 atoms): 76 to 97 s each on 16 vCPUs (AMD EPYC, Intel Xeon).", "RPBE single point on a slab in our DFT code, with a search for lower electronic states, 2 runs (105 atoms): 31 to 61 s each on 16 vCPUs (AMD EPYC, Intel Xeon).", "r²SCAN+rVV10 single point on a slab in our DFT code, with a search for lower electronic states, 2 runs (111 atoms): 358 to 553 s each on 32 vCPUs (AMD EPYC, Intel Xeon).", "optB88-vdW single point on a slab in our DFT code, with a search for lower electronic states, 2 runs (111 atoms): 311 to 407 s each on 32 vCPUs (Intel Xeon).", "RPBE single point on a slab in our DFT code, with a search for lower electronic states, 2 runs (111 atoms): 153 to 186 s each on 32 vCPUs (AMD EPYC).", "rev-vdW-DF2 force constants of an adsorbate by finite differences in our DFT code, 2 runs (111 atoms): 398 to 844 s each on 16 vCPUs (AMD EPYC).", "rev-vdW-DF2 single point on a slab in our DFT code, with a search for lower electronic states (111 atoms): 265 s on 32 vCPUs (AMD EPYC)."]}